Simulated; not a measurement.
{"series": "The intrinsic stacking fault on (1 1 1) in fcc Au with a guest on a twelfth of the sites of Au", "what_changes": "the guest", "about": "These values are gathered from the members' own records, and the series may have further members that aren't given here. A pair of members is compared in the methods that have both. The methods disagree on it if two put it in opposite orders, each by more than any stated margin, and it's otherwise too close to tell if one is within that margin. Signs are counted likewise. A percentage is null where the mean size is within the margin. Agreement between methods doesn't show that they're right.", "quantities": [{"quantity": "the fault's energy, in mJ/m²", "methods_and_checks": ["r²SCAN relaxed a member in our DFT code, with plane waves and PAW, and any other functional is a single point on that structure, scaled to its own volume but for HSE06 and TASK. The changes from the pure host missed their check against six measured alloys, of Cu, Ag, Ni and Ge. All fell, as measured, but five fell too far, and the median error was 91% (19 mJ/m²). In Cu that can take the energy below zero, where the measured ones stay positive. The one semiconductor was GeSi, whose measured change is within its own error. Real alloys needn't be random."], "members": [{"member": "none", "r2SCAN": 30.5, "PBEsol": 33.0, "RPBE": 24.3}, {"member": "Ni", "note": "Its 3 quasirandom cells span 0.1 mJ/m². For 19 of the structures r²SCAN's search found a state with moments on most atoms of an element, of up to 0.9 μB, and up to 1.3 meV an atom lower. The host isn't a magnet, so that was taken as the functional's error, and the state without spin is given.", "r2SCAN": 48.5, "PBEsol": 49.5, "RPBE": 38.9}, {"member": "Pd", "note": "Its 3 quasirandom cells span 0.5 mJ/m².", "r2SCAN": 48.6, "PBEsol": 52.0, "RPBE": 40.1, "r2SCAN in VASP": 46.7}, {"member": "In", "note": "Its 3 quasirandom cells span 1.3 mJ/m².", "r2SCAN": -2.4, "PBEsol": -13.8, "RPBE": -3.3}, {"member": "Sn", "note": "Its 3 quasirandom cells span 3.9 mJ/m².", "r2SCAN": -5.5, "PBEsol": -14.5, "RPBE": -6.1}, {"member": "Pt", "note": "Its 3 quasirandom cells span 0.0 mJ/m².", "r2SCAN": 50.7, "PBEsol": 52.2, "RPBE": 42.3}], "agreement": {"margin": 3.0, "all methods": {"on_each_member's_sign": {"agree": 5, "disagree": 0, "too_close_to_tell": 1}, "on_each_pair's_order": {"agree": 11, "disagree": 0, "too_close_to_tell": 4}}, "PBEsol against r2SCAN": {"on_each_member's_sign": {"agree": 5, "disagree": 0, "too_close_to_tell": 1}, "on_each_pair's_order": {"agree": 11, "disagree": 0, "too_close_to_tell": 4}, "mean_difference": -2.0, "mean_absolute_difference_as_percent_of_the_mean_size": 15.5, "mean_absolute_difference_in_changes_between_members_as_percent_of_their_mean_size": 24.1}, "RPBE against r2SCAN": {"on_each_member's_sign": {"agree": 5, "disagree": 0, "too_close_to_tell": 1}, "on_each_pair's_order": {"agree": 11, "disagree": 0, "too_close_to_tell": 4}, "mean_difference": -5.7, "mean_absolute_difference_as_percent_of_the_mean_size": 18.4, "mean_absolute_difference_in_changes_between_members_as_percent_of_their_mean_size": 15.5}}}]}